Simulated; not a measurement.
{"formula": "Y2CoAl4Ge2", "space_group": "I4/mmm", "property": "plasma frequency and Fermi velocity", "method": {"name": "r²SCAN", "program": "The DFT code and BoltzTraP2 26.3.1", "known_error": "In our tests on 28 metals, its plasma frequencies missed the measured ones by 13% in the median and were mostly too high, most of all in the magnets Fe and FeSn, at 1.7 and 2.6 times the measured."}, "notes": ["BoltzTraP2 interpolated the bands from 918 irreducible k-points. The sums over the Fermi surface are at 300 K, without spin–orbit coupling. The plasma frequency is Drude's, unscreened. All electrons are taken to have one mean free path λ, which isn't calculated. Correlations that make electrons heavier are left out."], "values": {"plasma_frequency_eV": 2.99, "rms_fermi_velocity_1e5_m_per_s": 5.58, "resistivity_times_mean_free_path_1e-16_ohm_m2": 31.4, "lowest_plasma_frequency_eV": 1.56, "highest_plasma_frequency_eV": 3.49, "resistivity_times_mean_free_path_along_best_axis_1e-16_ohm_m2": 22.9, "resistivity_times_mean_free_path_along_worst_axis_1e-16_ohm_m2": 121}, "structure": {"cell": {"a": 4.114, "c": 19.446}, "sites": [["Y", "4e", 0, 0, 0.1841], ["Co", "2a", 0, 0, 0], ["Al", "8g", 0, 0.5, 0.0653], ["Ge", "4e", 0, 0, 0.3374]], "relaxed_in": "r²SCAN", "starting_structure": "a calculated one, made by putting other elements into a structure from the Materials Project or the Crystallography Open Database and relaxing it with the learned potential PET-OMat"}, "ground_state": {"method": "r²SCAN", "program": "dft", "energy_above_hull_meV_per_atom": 0, "magnetic_order": "none"}, "notes_on_the_results": {"notes": ["The plasma frequency is 3.49 eV in the ab plane and 1.56 along c, with a root mean square of 2.99. On their own k-mesh, these sums have 0.20 states per eV and atom at the Fermi level.", "The resistivity times λ is 22.9 × 10⁻¹⁶ Ω m² in the ab plane and 121 along c, with a harmonic mean of 31.4."]}, "run_times": {"this_property": ["r²SCAN single point with band energies (9 atoms, 256 k-points, bands at 60 k-points): 11 s on 4 vCPUs (AMD EPYC).", "r²SCAN single point with band energies, 6 runs (9 atoms, 256 k-points): from 8 s (bands at 320 k-points) to 16 s (bands at 918 k-points) on 16 vCPUs (AMD EPYC), summing to 68 s.", "BoltzTraP2, band interpolation and Boltzmann transport, 4 runs (9 atoms, 4 bands): from 3 s (60 irreducible k-points) to 10 s (918 irreducible k-points) on 4 vCPUs (AMD EPYC), summing to 20 s.", "Together these used 20 vCPU-minutes."]}}